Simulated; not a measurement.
{"series": "CCO* → C2* + O* on Rh(111)", "what_changes": "the layer that covers the face", "about": "These values are gathered from the members' own records, and the series may have further members that aren't given here. A pair of members is compared in the methods that have both. The methods disagree on it if two put it in opposite orders, each by more than any stated margin, and it's otherwise too close to tell if one is within that margin. Signs are counted likewise. A percentage is null where the mean size is within the margin. Agreement between methods doesn't show that they're right.", "quantities": [{"quantity": "the top above the reactants, in eV", "methods_and_checks": ["Plane-wave PAW DFT. rev-vdW-DF2 made the structures and vibrations, from starts that learned potentials proposed, and r²SCAN+rVV10, optB88-vdW and RPBE are single points on those structures. optB88-vdW is close kin to rev-vdW-DF2, so their agreement shows little. RPBE has no dispersion, so it binds large fragments too weakly, to the slab and to each other. A star marks what is adsorbed. Energies are electronic, with no zero-point energy unless they say so. PET-MAD ran with D3 dispersion. A covered cell keeps its whole layer, and no barrier to getting through that is counted. Against 15 barriers of small molecules on Ru, Rh, Ir and NiAl, derived from measurements (three are those of functionals that match molecular beams, one of them RPBE), the mean absolute error was 0.41 eV (46% of the mean size) in rev-vdW-DF2, 0.50 (55%) in r²SCAN+rVV10, 0.35 (39%) in optB88-vdW and 0.16 (18%) in RPBE. On average rev-vdW-DF2 put the 7 from the gas 0.56 eV (77%) too low, the 5 splittings on the surface 0.29 eV (31%) too low and the 3 recombinations 0.28 eV (22%) too high. In rev-vdW-DF2, 29 differences between them of over 0.2 eV (0.87 on average) were 58% off, and 86% had the right sign. So rev-vdW-DF2 missed our pass mark (0.2 eV and 25%, with differences under 50% off and 85% right in sign). RPBE met it. Trends between faces are barely tested. No measured case had a halogen, a precursor or a large ligand, or was on Mo or a silicide. That check is of clean faces. Among spectators only two values were checked, water's binding among O on Ru and CO's barrier to burning among O on Rh (with 0.44 of a layer, against the measured 0.5), and the mean absolute error was 0.18 eV (20% of the mean size) in rev-vdW-DF2, 0.33 (37%) in r²SCAN+rVV10, 0.18 (21%) in optB88-vdW and 0.27 (30%) in RPBE. These are too few for a pass."], "members": [{"member": "none", "rev-vdW-DF2": 2.68, "r²SCAN+rVV10": 2.64, "optB88-vdW": 2.77, "RPBE": 3.08}, {"member": "CHC*, 3 in the cell, or 3.0 a nm²", "rev-vdW-DF2": 2.76, "r²SCAN+rVV10": 2.78, "optB88-vdW": 2.78, "RPBE": 3.07}, {"member": "O*, 8 in the cell, or 7.9 a nm²", "note": "Its own record lists doubts. ", "rev-vdW-DF2": 3.55, "r²SCAN+rVV10": 3.45, "optB88-vdW": 3.66, "RPBE": 4.04}], "agreement": {"margin": 0.05, "all methods but RPBE": {"on_each_member's_sign": {"agree": 3, "disagree": 0}, "on_each_pair's_order": {"agree": 2, "disagree": 0, "too_close_to_tell": 1}}, "all methods": {"on_each_member's_sign": {"agree": 3, "disagree": 0}, "on_each_pair's_order": {"agree": 2, "disagree": 0, "too_close_to_tell": 1}}, "r²SCAN+rVV10 against rev-vdW-DF2": {"on_each_member's_sign": {"agree": 3, "disagree": 0}, "on_each_pair's_order": {"agree": 3, "disagree": 0}, "mean_difference": -0.04, "mean_absolute_difference_as_percent_of_the_mean_size": 1.8, "mean_absolute_difference_in_changes_between_members_as_percent_of_their_mean_size": 13.8}, "optB88-vdW against rev-vdW-DF2": {"on_each_member's_sign": {"agree": 3, "disagree": 0}, "on_each_pair's_order": {"agree": 2, "disagree": 0, "too_close_to_tell": 1}, "mean_difference": 0.0733, "mean_absolute_difference_as_percent_of_the_mean_size": 2.4, "mean_absolute_difference_in_changes_between_members_as_percent_of_their_mean_size": 10.3}, "RPBE against rev-vdW-DF2": {"on_each_member's_sign": {"agree": 3, "disagree": 0}, "on_each_pair's_order": {"agree": 2, "disagree": 0, "too_close_to_tell": 1}, "mean_difference": 0.4, "mean_absolute_difference_as_percent_of_the_mean_size": 13.3, "mean_absolute_difference_in_changes_between_members_as_percent_of_their_mean_size": 20.7}}}]}